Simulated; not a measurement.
{"formula": "Ca5Ir3O12", "space_group": "P-62m", "property": "core-level shift in X-ray photoemission", "of": {"line": "O 1s", "reference": "IrO₂, in space group 136"}, "method": {"name": "r²SCAN without spin–orbit coupling, with a core electron lifted to the Fermi level on one atom in a supercell of 60 atoms, and the valence electrons relaxed (ΔSCF). Our own script subtracts the reference crystal's result", "program": "VASP 6.6.1 (and our DFT code for the ground state's spin–orbit coupling)", "known_error": "Our only tests on magnets were ten lines of Fe, Co, Ni, NiO, Co₃Sn₂S₂, CuBi₂O₄ and VN (to which r²SCAN gives moments), of which divalent Cu's lay 1.5 eV below the measured one, and the others from 0.7 below to 0.4 above, while in ionic oxides without moments most lines were about 1 eV too high."}, "notes": ["The spins were started in the crystal's ferrimagnetic order. The reference, IrO₂, is calculated with no moments allowed, so any shift includes what the moments themselves do.", "The sites of O are numbered as the structure lists them, and a value without a site is the mean over its atoms.", "A positive shift is a higher binding energy than the reference's. The initial-state part is from the level's depth in the ground state, and the screening part is positive where the hole is screened less well than in the reference. Satellites, vibrations and surfaces are left out.", "The level's depth is from the crystal's own cell, and the screening part from two runs of the supercell with the same settings, with the hole and without. There the hole's atom is a species of its own, and the others may have softer PAW files.", "The reference was calculated at its measured structure.", "The remaining notes are on the crystal's structure and ground state.", "Without a U, r²SCAN can turn an insulating oxide or halide with moments into a metal.", "The magnetic orders were compared without spin–orbit coupling, which is strong on Ir, and can change which is lowest.", "r²SCAN can give a metal moments that are too large, or that the real one lacks, and can choose the wrong order."], "caution": "Some of these results are doubtful; see the notes after them.", "structure": {"cell": {"a": 9.393, "c": 3.205}, "sites": [["Ca", "2c", "1/3", "2/3", 0], ["Ca", "3f", 0.285, 0, 0], ["Ir", "3g", 0.6683, 0, 0.5], ["O", "3f", 0.5381, 0, 0], ["O", "3f", 0.8018, 0, 0], ["O", "6k", 0.2058, 0.4452, 0.5]], "relaxed_in": "r²SCAN", "starting_structure": "a calculated one from the Open Quantum Materials Database"}, "values": {"binding_energy_from_the_fermi_level_eV": 528.79, "binding_energy_shift_eV": -1.21, "initial_state_part_eV": -1.47, "screening_part_eV": 0.26, "binding_energy_from_the_fermi_level_by_site_eV": {"O1": 529.03, "O2": 529.0, "O3": 528.57}, "binding_energy_shift_by_site_eV": {"O1": -0.97, "O2": -1.0, "O3": -1.43}, "initial_state_part_by_site_eV": {"O1": -1.15, "O2": -1.24, "O3": -1.74}, "screening_part_by_site_eV": {"O1": 0.18, "O2": 0.24, "O3": 0.31}, "counted_from": "the Fermi level", "reference_counted_from": "the Fermi level"}, "ground_state": {"method": "r²SCAN", "program": "Our DFT code, and our DFT code for spin–orbit coupling, in r²SCAN's locally collinear form", "energy_above_hull_meV_per_atom": 0, "magnetic_order": "ferrimagnetic", "kind_of_order_is_decided_in_this_method": false}, "notes_on_the_results": {"notes": ["A magnetic oxide or halide that has no gap here may be a false metal, whose orbitals can rearrange throughout the supercell once the hole lowers the symmetry, and so make the hole too cheap. A cell of 20 atoms gives the same cost within 0.2 eV, which shows no sign of such a rearrangement. It doesn't tell whether the real crystal has a gap.", "The remaining notes are on the crystal's structure and ground state.", "The magnetic order is undecided, since the lowest states are too close to rank with confidence.", "With spin–orbit coupling, Ir's spin density can point many ways within each atom, and r²SCAN has no unique form for that. The run with it takes the locally collinear form, which follows the spin's direction at each point. The gap and Ir's spin can depend strongly on that choice, and on the code. The projected form, which is our DFT code's default and takes only the spin along one axis, tends to give narrower gaps, and the multicollinear form wider ones. None is known to be the most accurate."]}, "run_times": {"this_property": ["VASP, r²SCAN ground state with its core levels, 2 runs: 61 s (6 atoms, 1,408 k-points) and 10 min (20 atoms, 405 k-points, spin-polarised) on 16 vCPUs (AMD EPYC).", "VASP, r²SCAN ΔSCF core-level binding energy from a ground state and a core-hole run, 7 runs: from 9.9 min (20 atoms, 160 k-points, spin-polarised) to 67 min (60 atoms, 4×4×4 k-mesh, spin-polarised) on 16 vCPUs, summing to 4.0 h.", "Together these used 66 vCPU-hours.", "Its runs, timed or not, include those on its reference."]}}